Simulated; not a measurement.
{"formula": "ZnTaO3", "space_group": "P-1", "property": "dielectric response", "method": {"name": "r²SCAN perturbation theory, at 0 K", "program": "dft", "known_error": "In our tests against measurements, in r²SCAN, electronic permittivities over 5, in transition metals' compounds, were typically 16% too high (12 crystals), and static ones from 20 to 40 were 16% off (20, mostly measured at room temperature)."}, "notes": ["The indices and the reflectance, at normal incidence, hold well below the gap and above the vibrations, and the polarisability is by Clausius and Mossotti's relation. A single permittivity is a mean over directions, and the single index and the reflectance follow from the mean electronic permittivity. The principal indices are listed lowest first, and the birefringence is their spread.", "Tensors have x along a and y in the plane of a and b, and a Born tensor is that of the atom at its site's listed position, with a row for each direction of the field. An element's sites are numbered in the structure's order.", "The listed frequencies are harmonic, at Γ and transverse, with each degenerate set given once. Stability away from Γ wasn't calculated.", "The values leave out spin–orbit coupling.", "The remaining notes are on the crystal's structure and ground state.", "The gap of an oxide of Zn, Cd, In or tetravalent Sn in r²SCAN is often half the real one."], "caution": "Some of these results are doubtful; see the notes after them.", "values": {"static_permittivity": 26.9, "electronic_permittivity": 5.41, "ionic_permittivity": 21.5, "refractive_index": 2.33, "principal_refractive_indices": [2.156, 2.323, 2.487], "birefringence": 0.331, "reflectance_below_the_gap": 0.159, "electronic_polarisability_Å3_per_formula_unit": 9.72, "static_permittivity_tensor": [[28.1, 3.7, -0.5], [3.7, 33.8, -1.7], [-0.5, -1.7, 18.8]], "electronic_permittivity_tensor": [[5.4, -0.03, 0], [-0.03, 6.18, -0.03], [0, -0.03, 4.65]], "born_charges_e": [{"site": "Zn", "mean": 1.57, "tensor": [[1.53, -0.4, -0.02], [-0.42, 1.55, 0.01], [0.01, -0.02, 1.62]]}, {"site": "Ta", "mean": 7.32, "tensor": [[6.54, 0.3, -0.01], [0.3, 8.64, -0.13], [-0.02, -0.11, 6.77]]}, {"site": "O1", "mean": -3.0, "tensor": [[-5.01, -0.08, 0.01], [0.08, -1.36, -0.05], [0.04, -0.16, -2.63]]}, {"site": "O2", "mean": -3.1, "tensor": [[-1.24, -0.18, -0.01], [-0.36, -6.75, 0.04], [0, 0.08, -1.3]]}, {"site": "O3", "mean": -2.79, "tensor": [[-1.82, 0.36, 0.02], [0.4, -2.08, 0.15], [-0.02, 0.2, -4.46]]}], "infrared_active_frequencies_cm-1": [54, 81, 157, 164, 218, 263, 272, 391, 406, 522, 600, 689], "permittivity_that_each_adds": [1.53, 0.86, 2.24, 2.78, 6.18, 0.62, 2.14, 1.23, 1.39, 1.06, 1.17, 0.3], "other_optical_frequencies_cm-1": [50, 83, 108, 144, 164, 176, 219, 265, 285, 303, 364, 483, 579, 679, 835], "highest_polar_longitudinal_frequency_cm-1": 829}, "structure": {"cell": {"a": 3.841, "b": 3.895, "c": 9.362, "alpha": 89.49, "beta": 78.11, "gamma": 87.16}, "sites": [["Zn", "2i", 0.223, 0.2854, 0.0046], ["Ta", "2i", 0.3246, 0.9655, 0.3519], ["O", "2i", 0.2027, 0.0055, 0.5926], ["O", "2i", 0.3285, 0.4876, 0.3537], ["O", "2i", 0.4244, 0.9919, 0.1449]], "relaxed_in": "r²SCAN", "starting_structure": "a calculated one from the Alexandria database"}, "ground_state": {"method": "r²SCAN", "program": "dft", "energy_above_hull_meV_per_atom": 122, "magnetic_order": "none"}, "notes_on_the_results": {"notes": ["The k-mesh may be coarse for the vibrations. It wasn't refined further, since a small error in their forces would change the static permittivity by under 4%.", "Of the 21.5 that the ions add to the mean permittivity, 6.18 comes from the vibration at 218 cm⁻¹ (kinetic energy 86% O and 12% Ta), 2.78 from that at 164 cm⁻¹ (64% O, 22% Zn and 15% Ta) and 2.24 from that at 157 cm⁻¹ (51% Zn and 41% O). The lowest vibration that adds 0.1 or more is at 54 cm⁻¹ (68% Zn, 18% Ta and 14% O), and adds 1.53. The polar vibrations' mean frequency, weighted by what each adds and taken over inverse squares, is 143 cm⁻¹.", "The lowest optical vibration's kinetic energy is 83% Ta and 11% Zn, and the highest one's 95% O.", "The structure's symmetry forbids piezoelectricity."]}, "run_times": {"this_property": ["r²SCAN DFPT Γ-point phonons, permittivity and Born charges with their ground state (10 atoms, 112 k-points, further k-points of its own for the field's response): 37 s on 16 vCPUs (AMD EPYC)."]}}